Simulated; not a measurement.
{"formula": "Tl2PbVCl6", "space_group": "P-1", "property": "refractive index and optical absorption", "method": {"name": "r²SCAN+U+rVV10 by independent particles, moved to HSE06's gap, without excitons, local fields, phonons or spin–orbit coupling", "program": "dft", "known_error": "We have no test on magnets, and in our tests on 54 other crystals with direct gaps over 1.2 eV, it missed the refractive index measured below the gap by 3% on average."}, "notes": ["In a magnet one shift for all transitions is crude, and those within an ion's own shell, which colour many such crystals, are missing. If p, d or f levels of Tl and Pb form a band edge, spin–orbit coupling mixes them, which can brighten a weak or forbidden transition, though not one that parity forbids, and can shrink the spread between polarisations.", "The onsets share the error of HSE06's gap. In our tests on 44 magnetic insulators of 3d metals, HSE06 missed the measured gap, mostly an edge of absorption, by 0.7 eV on average, and was usually too wide.", "The remaining notes are on the crystal's structure and ground state.", "In our tests on five chlorides and bromides, the gap in r²SCAN with a U was up to 1.5 eV too narrow.", "With spin–orbit coupling a gap in r²SCAN+U+rVV10 is usually too narrow, so it needn't be nearer the real one than the gap without.", "r²SCAN+U+rVV10 can choose the wrong magnetic order, or give one to a crystal that really has none."], "caution": "Some of these results are doubtful; see the notes after them.", "structure": {"cell": {"a": 7.148, "b": 7.296, "c": 7.256, "alpha": 62.47, "beta": 60.59, "gamma": 62.64}, "sites": [["Tl", "2i", 0.2425, 0.2709, 0.2571], ["Pb", "1a", 0, 0, 0], ["V", "1h", 0.5, 0.5, 0.5], ["Cl", "2i", 0.2153, 0.6938, 0.3154], ["Cl", "2i", 0.2198, 0.6579, 0.8076], ["Cl", "2i", 0.3601, 0.1794, 0.6971]], "relaxed_in": "r²SCAN+U+rVV10 (U = 1 eV on V)", "starting_structure": "a calculated one from the Alexandria database"}, "values": {"refractive_index_at_long_wavelengths": 2.01, "electronic_permittivity": 4.05, "refractive_index_at_589_nm": 2.08, "refractive_index_at_589_nm_by_polarisation": {"at 35° from a": 2.06, "at 56° from c": 2.08, "at 53° from b": 2.1}, "birefringence_at_long_wavelengths": 0.038, "birefringence_at_589_nm": 0.042, "abbe_number": 21, "onset_of_direct_absorption_at_1_per_μm_eV": 3.32, "onset_above_band_gap_eV": 0.17, "onset_of_direct_absorption_at_10_per_μm_eV": 5.09, "direct_absorption_at_589_nm_per_μm": 0, "efficiency_of_an_ideal_solar_cell_0.5_μm_thick_by_direct_absorption_percent": 2.1}, "ground_state": {"method": "r²SCAN+U+rVV10", "program": "dft", "energy_above_hull_meV_per_atom": 46, "magnetic_order": "antiferromagnetic", "kind_of_order_is_decided_in_this_method": false}, "notes_on_the_results": {"notes": ["Every transition is moved up by 0.71 eV, which makes the least direct gap 3.17 eV, as in HSE06. That is also its band gap, to within 0.02 eV.", "The transition across r²SCAN+U+rVV10's least direct gap is forbidden or nearly so: its Kane energy 2|p|²/m is under 0.01 eV. The first transition at that point whose mean Kane energy is 1 eV or more lies 1.83 eV higher.", "Some polarisation reaches 1 per μm at 3.27 eV, and at 3.35 eV all of them do, a spread of 0.08 eV. The first polarisation lies at 50° from b and the last at 39° from b, 74° apart.", "Up to 10 eV, the mean ε₂, smoothed by 0.1 eV, has peaks of 0.50 at 4.1 eV and 7.9 at 7.5 eV.", "Sunlight (AM1.5G) offers 1.2 mA/cm² above the band gap of 3.15 eV, of which a film 500 nm thick on a mirror, with no reflection at its front, absorbs 0.8. With only the radiative loss of a perfect absorber with that gap, a film's efficiency would be 2.1%.", "Spin–orbit coupling, which is left out, narrows the band gap by an estimated 0.48 eV, and may move the onsets by as much. The Abbe number would be lower, with the edge so near to blue light. A solar cell's efficiency could be far from this one.", "The remaining notes are on the crystal's structure and ground state.", "The magnetic order is undecided, since the lowest states are too close to rank with confidence. The spins lie 7.1 Å or more apart and hardly couple, so they would be paramagnetic at all but the lowest temperatures.", "The gap depends on the order: in r²SCAN+U+rVV10 and on the same k-points, another state, with a net moment of 3.0 μB per formula unit, has a gap that is 0.16 eV narrower."]}, "run_times": {"this_property": ["HSE06 single point with band energies (20 atoms, 18 k-points, bands at 7 k-points, spin-polarised): 71 s on 32 vCPUs (Intel Xeon).", "r²SCAN+U+rVV10 single point with independent-particle optics (20 atoms, 72 k-points, 204 bands, k·p interpolation between the k-points, spin-polarised): 3.6 min on 16 vCPUs (Intel Xeon).", "r²SCAN+U+rVV10 single point with independent-particle optics (20 atoms, 72 k-points, 1 k-point for the optics, 47 empty bands, spin-polarised): 66 s on 16 vCPUs (Intel Xeon).", "Together these used 1.9 vCPU-hours."]}}